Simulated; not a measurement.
{"formula": "Ti3O3N2", "space_group": "Cm", "property": "point defect", "of": {"defect": "C on O's site", "site": ["O", "2a", 0.1121, 0, 0.1842]}, "method": {"name": "r²SCAN supercell at one k-point, searched from several starting structures in PBEsol, relaxed in VASP, given its energies by single points in our DFT code, corrected for its size, and set against HSE06's band edges", "program": "VASP 6.6.1 for the supercells' structures, with our DFT code for their energies, our DFT code for the band edges and the permittivity, and pydefect 0.10.1 for the correction", "known_error": "Twenty-four acceptors' levels were 0.26 eV from measured ones on average, and mostly too deep; formation energies were 0.5 eV off for Schottky and Frenkel pairs, nearly all in halides, and a like calculation of neutral oxygen vacancies was 0.8 eV off. All those tests but the oxygen vacancies' had VASP's energies for the supercells, and not our DFT code's. The cells weren't relaxed again in our DFT code, which would usually change the energies only slightly."}, "notes": ["No charge more positive than +4 was calculated, though it may reach one, so a level may be missing, and the formation energy too high. Only the nearest neighbours are listed, so longer bonds may be left out. In such a compound of Ti, HSE06's gap may be too wide as well as too narrow, and the levels' depths err with it. The edges' error also passes into the formation energies of charged states, and of those with a shallow or localised carrier.", "The remaining notes are on the crystal's structure and ground state.", "The gap in r²SCAN is typically 20 to 30% too narrow, by our tests."], "caution": "Some of these results are doubtful; see the notes after them.", "structure": {"cell": {"a": 9.812, "b": 3.777, "c": 9.899, "beta": 90.57}, "sites": [["Ti", "2a", 0, 0, 0], ["Ti", "2a", 0.0079, 0, 0.3932], ["Ti", "2a", 0.0652, 0, 0.6951], ["Ti", "2a", 0.675, 0, 0.1936], ["Ti", "2a", 0.7204, 0, 0.4966], ["Ti", "2a", 0.73, 0, 0.8882], ["O", "2a", 0.1121, 0, 0.1842], ["O", "2a", 0.5503, 0, 0.0184], ["O", "2a", 0.6155, 0, 0.6898], ["O", "2a", 0.8186, 0, 0.3256], ["O", "2a", 0.909, 0, 0.8215], ["O", "2a", 0.9099, 0, 0.559], ["N", "2a", 0.1694, 0, 0.8663], ["N", "2a", 0.1708, 0, 0.5209], ["N", "2a", 0.5591, 0, 0.3649], ["N", "2a", 0.8192, 0, 0.0599]], "relaxed_in": "r²SCAN", "starting_structure": "a calculated one from the Alexandria database"}, "values": {"host_band_gap_eV": 2.98, "stable_charges": [4, -2], "further_charges_may_be_stable": true, "transition_levels": [{"charges": "+4/-2", "above_valence_band_eV": 2.14, "below_conduction_band_eV": 0.83}], "formation_energy_with_fermi_level_at_valence_band_top_eV": {"+4": -5.36, "-2": 7.5}, "formation_energy_with_fermi_level_in_mid_gap_eV": null, "growth_for_these_energies": {"chemical_potentials_from_elements_at_0_K_eV": {"C": 0.0, "O": -3.0}, "in_equilibrium_with": ["the phases into which the crystal would decompose, in its place", "elemental C", "solid Ti₈N₉ from our own calculations", "solid TiO₂ from the Materials Project"]}}, "ground_state": {"method": "r²SCAN", "program": "our DFT code", "energy_above_hull_meV_per_atom": 36, "magnetic_order": "none"}, "notes_on_the_results": {"notes": ["Charges from +4 to −2 were calculated, in a supercell of 80 atoms whose images lie 9.8 Å apart. There, at one mean-value k-point, away from Γ, VASP relaxed 26 defect structures with PBEsol, and then, with r²SCAN, the best at each charge that the defect held. A relaxation stops, often at its first step in the second functional, once it is predicted to gain under 4 meV more in the first or 8 meV in the second, and that gain is counted. One that runs out of steps may have up to 50 meV left. The size correction (after Kumagai and Oba) uses a static permittivity of 26 to 57 by axis. Of three sites it is on the one that is lowest at a charge of −2, by 0.11 and 1.17 eV in PBEsol. Its other charges were started only there, and on another site its levels may differ. Of the six sites that O has, only three were calculated.", "Aligned by the mean electrostatic potential, HSE06's valence-band top lies 0.41 eV below r²SCAN's, and its conduction-band bottom 0.51 eV above r²SCAN's, whose gap is 2.06 eV with the supercell's settings. Unless it is said below, a deep level stays put while those edges move, so its depth changes by that edge's shift.", "The formation energies and levels are from single points in our DFT code with r²SCAN, at the same k-point, on the structures that VASP relaxed: the perfect cell's and the defect's at charges of +4, +3, +2, +1, 0, −1 and −2, and also as the trapped electron distorts it. The elements' energies are our DFT code's too, as the chemical potentials are. The structures, the spins and the orbitals that decide which states count are VASP's. So are r²SCAN's own gap and band edges above.", "The level (+4/−2) takes more than one electron at once (negative U), and there the charge +3 lies 0.64 eV higher with its electron self-trapped (and its self-interaction taken out), +2 lies 1.26 eV higher, +1 lies 1.27 eV higher, 0 lies 1.30 eV higher and −1 lies 1.04 eV higher.", "At a charge of −2, it has 4 Ti at 1.95 to 2.13 Å, where O had 4 Ti at 1.99 to 2.32 Å. At a charge of +4, it has 2 N at 1.30 Å, where O had 4 Ti at 1.99 to 2.32 Å (of which 4 Ti are now 2.48 to 4.13 Å away), and lies 1.9 Å off the site.", "By these energies the crystal can't form from N₂ and O₂ at 1000 K and 1 bar (−1.03 eV for N and −1.10 eV for O), so, of the growths that its competing phases allow, the one that needs the least of those gases is taken, whether or not it is the best. These energies put the crystal 36 meV per atom above its competing phases of other formulas, so it is taken as level with them, which narrows the chemical potentials' range or fixes them.", "These further numbers aren't settled. The distortion that traps the electron costs 0.56 eV, so that its light would peak at 2.23 eV.", "These numbers aren't settled, and are only for information. In mid-gap the formation energy came out at 0.59 eV.", "With the Fermi level at the valence-band top, the formation energy is −2.58 eV at a charge of +3, 0.19 eV at +2, 2.34 eV at +1, 4.52 eV at 0 and 6.40 eV at −1. By these runs those charges are never stable.", "With the Fermi level less than 1.34 eV above the valence-band top its energy is below zero, so it would form until it had pushed the Fermi level back.", "The remaining notes are on the crystal's structure and ground state.", "Another structure of this formula, one from the Materials Project in space group Cm too but with its atoms arranged differently, lies 26 meV per atom below the crystal."]}, "run_times": {"this_property": ["Our DFT code, r²SCAN single point (16 atoms, 48 k-points): 12 s on 4 vCPUs (AMD EPYC).", "Our DFT code, HSE06 single point with band energies (16 atoms, 60 k-points, bands at 4 k-points): 2.1 min on 16 vCPUs (AMD EPYC).", "Our DFT code, r²SCAN single point with band energies (16 atoms, 108 k-points, bands at 4 k-points): 21 s on 4 vCPUs (AMD EPYC).", "Our DFT code, r²SCAN DFPT Γ-point phonons, permittivity and Born charges with their ground state (16 atoms, 80 k-points, further k-points of its own for the field's response): 61 s on 16 vCPUs (AMD EPYC).", "pydefect, finite-size charge corrections, 34 runs: 2 to 6 s each on 4 vCPUs, summing to 81 s.", "Our DFT code, r²SCAN single point, 9 runs (80 atoms, 1 k-point): from 28 s to 3.2 min (spin-polarised, charged cell) on 4 vCPUs (Intel Xeon), summing to 11 min.", "Our DFT code, r²SCAN single point with band energies (16 atoms, 108 k-points, bands at 15 k-points): 35 s on 4 vCPUs (Intel Xeon).", "Its runs, timed or not, include those on the perfect crystal, and any on an element, but not those behind its hull of competing phases."]}}